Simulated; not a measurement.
{"title": "Cu dissolved in TiSi", "series": ["Cu in silicides, between the sites", "Cu in silicides, on a metal's site", "Cu in silicides, on a non-metal's site", "Guests in TiSi, between the sites", "Guests in TiSi, on the Si site", "Guests in TiSi, on the Ti site"], "method": "Plane-wave PAW DFT in our DFT code, in a neutral periodic cell of the ideal crystal, of fixed size, at 0 K, with no zero-point energy or spin–orbit coupling. The learned potential PET-MAD-S 1.6 proposed starting structures, and gives none of the values. r²SCAN relaxed them with quicker settings: a 2×2×2 k-mesh, a smearing of 0.2 eV, coarser grids, larger cores for a host's late metals, and plane waves that fade out around 390 eV. r²SCAN's energies are single points at those structures, on a 6×6×5 mesh (interpolated from a coarser one) with that cutoff at 450 eV and a search for lower electronic and magnetic states, and are extrapolated from a smearing of 0.1 eV to none. PBEsol, RPBE and optB86b-vdW gave single points on the coarse mesh, with spin only where r²SCAN has moments and with those structures stretched to each one's own lattice, and take r²SCAN's correction for the mesh.", "definitions": "A solution energy is that of putting one guest atom in the crystal, and is positive where that costs energy. The guest comes from face-centred cubic Cu. A removed host atom goes to a reservoir at either of two limits. Each is where the host meets that pure element (hexagonal close-packed Ti; diamond-cubic Si) or, if that comes first, where the other element's vacancies cost nothing. Each method has its own limits, which are named as in r²SCAN. These are outer bounds, which ignore antisites, the host's other compounds and any that the guest would form. A relaxation volume is by how much the defect would swell the crystal at a fixed shape (which the bulk modulus also assumes), from the cell's pressure. The strain energy is roughly what that swelling would take off the solution energy, and hasn't been taken off. A route's highest saddle includes the making of any vacancy, and so is its activation energy in equilibrium, along its easiest direction. Routes and sites that aren't listed aren't compared, and may be lower.", "known_errors": "These solution energies haven't been checked against measurements. Interstitials' barriers in compounds haven't been checked against measurements. In compounds, activation energies were on average 51% off the measured ones, and 9 of 10 were too high. That misses our mark for the values. In tests, a final mesh 1.6 times as dense moved 9 solution energies by 0.03 eV on average (0.9% of their size, and 0.06 eV at most). Cells of twice the size moved 15 solution energies by 0.05 eV on average (1.4% of their size, and 0.19 eV at most). VASP in our DFT code's place moved 9 solution energies by 0.01 eV on average (0.3% of their size, and 0.03 eV at most).", "doubts": ["Some of these results are doubtful; see the notes after them."], "host": {"name": "TiSi", "structure": "FeB type", "space_group": "Pnma (62)", "r²SCAN lattice constants, Å": [6.507, 3.631, 4.99], "r²SCAN bulk modulus, GPa": 155, "supercell": "96 sites, at least 11.91 Å from their images", "formation energy, eV per atom": {"r²SCAN": -0.81, "PBEsol": -0.85, "RPBE": -0.74, "optB86b-vdW": -0.77}, "r²SCAN mean Bader charges, e": {"Ti": 1.26, "Si": -1.26}, "r²SCAN chemical potentials, in eV from the pure elements'": {"Ti-rich": {"Ti": 0.0, "Si": -1.61}, "Si-rich": {"Ti": -1.61, "Si": 0.0}}}, "sites": {"on the Ti site": {"solution energy, eV": {"against pure Ti": {"r²SCAN": 3.11, "PBEsol": 2.97, "RPBE": 2.76, "optB86b-vdW": 2.91}, "Ti-rich": {"r²SCAN": 3.11, "PBEsol": 2.97, "RPBE": 2.76, "optB86b-vdW": 2.91}, "Si-rich": {"r²SCAN": 1.5, "PBEsol": 1.26, "RPBE": 1.29, "optB86b-vdW": 1.36}}, "agreement": "r²SCAN, PBEsol, RPBE and optB86b-vdW put its value against pure Ti from 2.76 to 3.11 eV, a spread of 11% of r²SCAN's value.", "in r²SCAN": {"guest's nearest atoms' distances, Å": {"Si": [2.41, 2.53, 2.56, 2.58, 2.61, 2.78, 2.84], "Ti": [3.06, 3.09]}, "guest's Bader charge, e": 0.08, "guest's Bader volume, Å³": 12.9, "guest's moment, μB": 0.0, "relaxation volume, Å³": -0.7, "those distances in the perfect crystal, Å": {"Si": [2.56, 2.57, 2.57, 2.57, 2.57, 2.72, 2.76], "Ti": [3.19, 3.19, 3.23, 3.23, 3.23, 3.23]}, "guest's distance from the site, Å": 0.18, "largest move of a host atom, Å": 0.06, "strain energy of the fixed cell, eV": 0.0, "atoms around the guest (x y z from it, Å)": "Si -0.77 0.03 -2.29; Si -1.30 -1.77 1.26; Si -1.29 1.82 1.26; Si 1.87 -1.77 0.21; Si 1.87 1.82 0.21; Si 2.49 0.03 -1.24; Si -0.75 0.03 2.74; Ti -2.21 -1.79 -1.14; Ti -2.21 1.84 -1.14; Ti 1.06 -1.80 -2.36; Ti 1.06 1.85 -2.36; Ti 1.05 -1.80 2.64; Ti 1.05 1.85 2.64; Ti -3.17 0.03 1.36"}}, "on the Si site": {"solution energy, eV": {"against pure Si": {"r²SCAN": 1.28, "PBEsol": 1.42, "RPBE": 1.19, "optB86b-vdW": 1.28}, "Ti-rich": {"r²SCAN": -0.33, "PBEsol": -0.29, "RPBE": -0.29, "optB86b-vdW": -0.27}, "Si-rich": {"r²SCAN": 1.28, "PBEsol": 1.42, "RPBE": 1.19, "optB86b-vdW": 1.28}}, "agreement": "r²SCAN, PBEsol, RPBE and optB86b-vdW put its value against pure Si from 1.19 to 1.42 eV, a spread of 18% of r²SCAN's value.", "in r²SCAN": {"guest's nearest atoms' distances, Å": {"Si": [2.29, 2.29], "Ti": [2.59, 2.59, 2.62, 2.62, 2.62, 2.74, 2.75]}, "guest's Bader charge, e": -1.2, "guest's Bader volume, Å³": 16.8, "guest's moment, μB": 0.0, "relaxation volume, Å³": 1.1, "those distances in the perfect crystal, Å": {"Si": [2.39, 2.39], "Ti": [2.56, 2.57, 2.57, 2.57, 2.57, 2.72, 2.76]}, "guest's distance from the site, Å": 0.05, "largest move of a host atom, Å": 0.06, "strain energy of the fixed cell, eV": 0.0, "atoms around the guest (x y z from it, Å)": "Si -0.51 1.77 1.36; Si -0.51 -1.77 1.36; Ti -1.40 1.83 -1.19; Ti -1.40 -1.83 -1.19; Ti 1.87 1.83 0.05; Ti 1.87 -1.83 0.05; Ti 0.90 0.00 -2.46; Ti 0.90 0.00 2.58; Ti -2.40 0.00 1.34; Si -3.18 0.00 -1.08; Si 3.27 0.00 -1.08"}}, "added, as an interstitial": {"solution energy, eV": {"r²SCAN": 2.62, "PBEsol": 2.53, "RPBE": 2.57, "optB86b-vdW": 2.55}, "agreement": "r²SCAN, PBEsol, RPBE and optB86b-vdW put it from 2.53 to 2.62 eV, a spread of 3% of r²SCAN's value.", "in r²SCAN": {"form": "The guest lies off the sites, 2.02 Å from the nearest.", "guest's nearest atoms' distances, Å": {"Ti": [2.3, 2.31, 2.31, 2.32], "Si": [2.32, 2.37, 2.41, 2.41]}, "guest's Bader charge, e": -0.87, "guest's Bader volume, Å³": 12.6, "guest's moment, μB": 0.0, "relaxation volume, Å³": 14.8, "atoms around the guest (x y z from it, Å)": "Ti -2.25 0.00 0.47; Ti 0.39 2.05 -0.99; Ti 0.39 -2.05 -0.99; Si -1.15 0.00 -2.01; Ti 1.49 0.00 1.78; Si 2.16 0.00 -0.97; Si -0.52 1.81 1.50; Si -0.52 -1.81 1.50; Si -1.12 0.00 2.99; Si 2.74 -1.85 0.47; Si 2.74 1.85 0.47", "strain energy of the fixed cell, eV": 0.08}}}, "compared": {"Ti-rich": {"lowest of these sites": {"r²SCAN": "Si site", "PBEsol": "Si site", "RPBE": "Si site", "optB86b-vdW": "Si site"}, "each route's highest saddle over the guest on its lowest site, eV": {"as an interstitial": {"r²SCAN": 5.1, "PBEsol": 4.98, "RPBE": 4.88, "optB86b-vdW": 4.88}, "by Ti vacancies": {"r²SCAN": 9.72, "PBEsol": 9.61, "RPBE": 8.84, "optB86b-vdW": 9.23}, "by Si vacancies": {"r²SCAN": 4.21, "PBEsol": 4.2, "RPBE": 3.84, "optB86b-vdW": 4.06}}, "lowest of these routes": {"r²SCAN": "by Si vacancies", "PBEsol": "by Si vacancies", "RPBE": "by Si vacancies", "optB86b-vdW": "by Si vacancies"}}, "Si-rich": {"lowest of these sites": {"r²SCAN": "Si site", "PBEsol": "Ti site", "RPBE": "Si site", "optB86b-vdW": "Si site"}, "each route's highest saddle over the guest on its lowest site, eV": {"as an interstitial": {"r²SCAN": 3.49, "PBEsol": 3.44, "RPBE": 3.4, "optB86b-vdW": 3.33}, "by Ti vacancies": {"r²SCAN": 4.89, "PBEsol": 4.64, "RPBE": 4.4, "optB86b-vdW": 4.59}, "by Si vacancies": {"r²SCAN": 5.82, "PBEsol": 6.07, "RPBE": 5.32, "optB86b-vdW": 5.6}}, "lowest of these routes": {"r²SCAN": "as an interstitial", "PBEsol": "as an interstitial", "RPBE": "as an interstitial", "optB86b-vdW": "as an interstitial"}}}, "notes_on_the_results": {"doubts": ["The route by Si vacancies has doubts, which its own record lists."]}, "run_times": ["r²SCAN relaxation of the perfect supercell, in our DFT code (96 atoms): 67 s on 16 vCPUs (AMD EPYC).", "r²SCAN single points at the full cutoff, on the fine mesh with a search for lower electronic states, and on the coarse mesh, in our DFT code, 6 runs (96 to 97 atoms): 27 to 34 s each on one H100.", "single points in PBEsol, RPBE, optB86b-vdW, in our DFT code, 4 runs (96 to 97 atoms): 12 to 27 s each on one H100.", "relaxations of a reference crystal or molecule in each functional, in our DFT code, 8 runs (1 to 8 atoms): 6 to 63 s each on 8 vCPUs (AMD EPYC).", "a search for single sites' forms with the learned potential PET-MAD-S 1.6, which only proposes structures, 2 runs (96 atoms): 75 to 103 s each on 4 vCPUs (AMD EPYC, Intel Xeon).", "r²SCAN relaxations of one site, in our DFT code, 2 runs (96 atoms): 55 to 58 s each on 8 vCPUs (AMD EPYC).", "a search for forms and paths with the learned potential PET-MAD-S 1.6, which only proposes structures (97 atoms): 505 s on 8 vCPUs (Intel Xeon).", "a stretch of the search for the lowest path, which is many r²SCAN relaxations and elastic bands, in our DFT code (97 atoms): 187 s on one H100."]}